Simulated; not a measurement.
{"formula": "AgCoO2", "space_group": "P6_3/mmc", "property": "barrier to an ion's migration", "of": {"ion": "Ag", "charge": 1, "mechanism": "interstitial", "path": "the easiest that leads in all three directions"}, "method": {"name": "r²SCAN+U (U = 2.3 eV on Co) in a supercell, on paths from nudged elastic bands in the learned potential PET-MAD", "program": "The DFT code, with UPET 0.3.1 and ASE 3.30 for the paths", "known_error": "For insulators' own interstitials we have compared only four barriers with measurements, and plain r²SCAN was 0.2 to 0.4 eV too low for F in three fluorites, and 0.06 for Ag in AgBr; the highest of those barriers is about 1.0 eV."}, "notes": ["The barrier is the least energy, above the lowest form of one isolated interstitial, at which the hops that were found join into one network in three directions. The energy to make the interstitial, its binding to other defects, and zero-point motion are left out.", "The supercell has 72 atoms and repeats every 8.6 Å, with the crystal's lattice held. The interstitial is made by adding Ag⁺, against a uniform background charge, so no polaron goes with it.", "The potential's own figures, the hops' lengths and the size corrections come from structures that the learned potential PET-MAD relaxed and DFT didn't. The potential was trained on r²SCAN, and has no notion of charge.", "Each energy has its own size correction, for the strain between the defect and its periodic copies, which the potential finds in a cell of 288 atoms.", "The search follows a limited number of forms and hops, and can miss a lower path.", "Fixed settings of the search for hops, unless a run says otherwise: BFGS relaxes the defect's forms to 0.015 eV/Å or for 150 steps, whichever comes first. Each hop is first relaxed halfway along, in up to 5 of the roomiest ways past the atoms in between. Only hops that may bear on a barrier, and a few more, get a band, by one of those ways. Another way gets one only if its middle lies below that band's top, so a lower way can be missed. A band starts with 5 to 9 images between its ends, and has springs of 1 eV/Å² and the improved tangent. FIRE moves it to 0.3 eV/Å or for 25 steps, and then, with its top image climbing and looser limits for the others, to 0.04 eV/Å or for 80 steps. A band that passes a resting place is split there. A top image that hasn't settled is then moved on its own, by BFGS. A hop is given up if its ends relax to other places, if over 0.12 eV/Å is left on its top image, or if an atom jumps over 2.2 Å between images. In a larger cell BFGS relaxes each form and saddle to 0.01 eV/Å or for 110 steps, with a saddle kept from moving along its unstable mode, or along its band if none is found. It counts as lost there if its fastest atom's distance to one of its 4 nearest neighbours changes by over 0.3 Å. Any band still running 120 minutes into the search is stopped, and so is any relaxation at 180 minutes.", "Fixed settings of the denser bands in PET-MAD: up to 12 hops that still have no saddle, and may decide the easiest path or the barrier that was asked for, get such bands from two starts, and keep the lower. Those have 7 to 35 images between their ends, whatever number the run has set, and springs of 5 eV/Å². FIRE moves them whole for up to 250 steps, and only then do their top images climb, by BFGS. They are given up 220 minutes into the search, and in this potential the search's other two limits on time are 180 minutes longer than usual.", "Fixed settings of DFT's correction of a hop: it takes up to 10 quasi-Newton steps, which start from the potential's force constants and move no atom over 0.2 Å. They end once the next is predicted to change the energy by under 0.02 eV, or 0.06 after the last that is allowed, and that change is added. A saddle whose first forces reach 0.15 eV/Å (rms) is also tested by a step off it, if any step is left.", "The remaining notes are on the crystal's structure and ground state.", "r²SCAN+U puts Cu's and Ag's filled d levels too high, so such a compound's gap is typically 0.8 to 1.5 eV too narrow, and can close."], "caution": "Some of these results are doubtful; see the notes after them.", "structure": {"cell": {"a": 2.867, "c": 12.254}, "sites": [["Ag", "2c", "1/3", "2/3", 0.25], ["Co", "2a", 0, 0, 0], ["O", "4f", "1/3", "2/3", 0.0784]], "relaxed_in": "r²SCAN+U (U = 2.3 eV on Co)", "starting_structure": "a calculated one from the Materials Project"}, "values": {"barrier_in_all_three_directions_eV": 5.69, "hops_calculated_in_DFT": [{"between": "form B and form B", "length_Å": 4.53, "direction": "along ⟨1 −1 1⟩", "saddle_above_the_lowest_form_eV": 5.69}], "energy_above_the_lowest_form_eV": {"form B": 0.0, "form A": 0.03}, "neighbours_of_the_moving_ion": {"at_the_limiting_saddle": "2 O at 1.90 to 2.02 Å and 3 Co at 2.20 to 2.56 Å", "nearest_other_atom_there": "O at 2.30 Å", "nearest_O_there_had_they_not_moved": "1.47 to 1.52 Å"}, "size_correction_in_the_barrier_eV": 0.26, "by_the_learned_potential_alone": {"barrier_in_all_three_directions_eV": 4.66, "energies_along_the_limiting_hop_without_size_correction_eV": [0.08, 0.06, 0.03, 0.03, 0.01, 0.02, 0.02, 0.02, 0.02, 0.07, 0.19, 1.02, 0.68, 0.18, 0.44, 2.03, 2.83, 3.92, 4.48, 4.39, 0.61, 0.8, 0.51, 0.07, 0.51, 0.32, 0.86, 0.81, 0.63, 0.21, 0.76, 0.93, 0.3, 0.25, 1.15, 0.04, 0.06], "limiting_hop_bows_by_Å": 2.8}}, "ground_state": {"method": "r²SCAN+U", "program": "dft", "energy_above_hull_meV_per_atom": 0, "magnetic_order": "none"}, "notes_on_the_results": {"notes": ["As the potential relaxes it, without DFT, the interstitial can rest in several forms. Form A is a pair of Ag atoms 2.39 Å apart, in place of one on a site of Ag. Form B, which is 0.03 eV lower, is at (0.67, 0.33, 0.17), with 3 O at 2.15 Å, 3 Co at 2.76 Å and 3 Ag at 2.41 Å.", "The path passes a resting place that DFT didn't calculate, and that the potential, on a structure that it alone relaxed, puts within 0.07 eV of the lowest form. If DFT had it lower than that form, the barrier would be higher by the difference. The path also needs 2 other kinds of hop, with lower saddles, which this calculation left to the potential. As the potential relaxes it, the path of the 5.69 eV hop bows 2.8 Å, so there may be other ways between its ends, which weren't followed.", "In the potential, and before any correction for the cell's size, the limiting hop has a resting place on the way, 4.41 eV below the saddle.", "On the potential's interstitial and saddle, r²SCAN+U found forces of 0.38 eV/Å (rms). Relaxing them in r²SCAN+U moved atoms by up to 0.15 Å. That took 1 step for the interstitial and 7 steps for the saddle.", "Of 40 candidate hops, the potential has a finished band for 17. The search dropped 23 of the 40 beforehand, for lying over about 5 eV halfway or for sliding to another resting place. With no correction for the cell's size, it has the limiting hop's top at 4.48 eV. The lowest hops that this calculation left to the potential are one from form A to form A, in which the interstitial only turns in place, 2 atoms moving by 1.03 and 0.95 Å, with its top at 0.02 eV; one from form B to form A, of 1.02 Å, at 0.06 eV; one from form B to form A, in which 2 atoms move together, by 2.53 and 1.37 Å, at 0.09 eV.", "The easiest path, which crosses the crystal in the ab plane, takes 0.12 eV, by a calculation that rests partly on structures which only the potential relaxed.", "The potential's own barrier is rough, as any over 3 eV is, since a potential learns few cells that are so squeezed.", "In the supercell the potential has 0.14 eV for the saddle that limits its own easiest path, and on the same structures, with no atom moved, a second potential, PET-OMat, has 0.19 eV."]}, "run_times": {"this_property": ["The learned potential PET-MAD, relaxations and nudged elastic bands for an interstitial's hops, then single points of the smaller cell in PET-OMat (73 atoms, at least 17 paths, minima and saddles relaxed again with 289 atoms): 2.8 h on 16 vCPUs (Intel Xeon).", "The learned potential PET-MAD, finite-difference Hessian to precondition DFT's steps, 3 runs (73 atoms): 58 to 62 s each on 4 vCPUs (AMD EPYC), summing to 3.0 min.", "r²SCAN+U single point, 14 runs (73 atoms, 1 k-point, charged cell): 22 to 51 s each on 4 vCPUs (Intel Xeon), summing to 8.8 min.", "Together these used 45 vCPU-hours."]}}